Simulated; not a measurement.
{"formula": "C6H5NO5S", "space_group": "P-1", "property": "spin–orbit splittings at the band edges", "method": {"name": "r²SCAN with spin–orbit coupling", "program": "dft", "known_error": "In our tests on 11 semiconductors with no atom heavier than tellurium, r²SCAN's split-off energies were typically 5% under the measured ones (in Carrier and Wei, arXiv:cond-mat/0403409), while its gaps are usually too narrow, and its spin splittings have had only one test against measurement (Sakano et al., arXiv:1205.3005)."}, "notes": ["The bands, and so the gap, were made self-consistent with spin–orbit coupling, with no atom moved.", "The crystal has an inversion, which with time reversal keeps every level twofold, so no band's spins are split.", "Coordinates of k are in the reciprocal axes of the conventional cell.", "The remaining notes are on the crystal's structure and ground state.", "In a crystal of molecules, the gap in r²SCAN+rVV10 was typically 35 to 45% narrower than by G₀W₀ in our tests."], "structure": {"cell": {"a": 6.721, "b": 7.773, "c": 8.622, "alpha": 61.34, "beta": 84.53, "gamma": 65.39}, "sites": [["C", "2i", 0.0962, 0.1975, 0.2693], ["C", "2i", 0.0911, 0.471, 0.3218], ["C", "2i", 0.1278, 0.4017, 0.7498], ["C", "2i", 0.1241, 0.6803, 0.8044], ["C", "2i", 0.2359, 0.4801, 0.8103], ["C", "2i", 0.2507, 0.7532, 0.875], ["H", "2i", 0.1892, 0.5174, 0.3732], ["H", "2i", 0.2126, 0.2448, 0.7572], ["H", "2i", 0.2242, 0.879, 0.0282], ["H", "2i", 0.3543, 0.1849, 0.3875], ["H", "2i", 0.4077, 0.3842, 0.8663], ["O", "2i", 0.1201, 0.8184, 0.3775], ["O", "2i", 0.1415, 0.8299, 0.9793], ["O", "2i", 0.3373, 0.9437, 0.1395], ["O", "2i", 0.4365, 0.7318, 0.8425], ["O", "2i", 0.4476, 0.8516, 0.4389], ["N", "2i", 0.1925, 0.2771, 0.3307], ["S", "2i", 0.2664, 0.9248, 0.3104]], "relaxed_in": "r²SCAN+rVV10", "starting_structure": "a measured one from the Crystallography Open Database"}, "values": {"r²SCAN_gap_without_the_coupling_eV": 3.59, "r²SCAN_gap_with_the_coupling_eV": 3.59, "valence_top_at": "near k = (0.54, 0.29, −0.21)", "conduction_bottom_at": "near k = (0.24, 0.2, 0.55)", "valence_spin_splitting_meV": 0, "valence_spin_splitting_coefficient_α_eV_Å": 0, "conduction_spin_splitting_meV": 0, "conduction_spin_splitting_coefficient_α_eV_Å": 0}, "ground_state": {"method": "r²SCAN+rVV10", "program": "dft", "energy_above_hull_meV_per_atom": 213, "magnetic_order": "none"}, "notes_on_the_results": {"notes": ["Without the coupling, neither edge is a threefold level that lies clear of the other bands, so no split-off energy is given.", "The remaining notes are on the crystal's structure and ground state.", "Its volume ends 5% smaller than in the measured structure from which it began. The calculation leaves out thermal and zero-point expansion."]}, "run_times": {"this_property": ["r²SCAN single point, 2 runs (36 atoms): 5 s (36 k-points) and 12 s (120 k-points) on 16 vCPUs (AMD EPYC).", "r²SCAN single point with band energies, 2 runs (36 atoms, 36 k-points): 12 s (bands at 52 k-points) and 13 s (bands at 126 k-points) on 16 vCPUs (AMD EPYC).", "r²SCAN+SOC single point with band energies (36 atoms, 36 k-points, with a search for the band edges over many further k-points): 28 s on 16 vCPUs (AMD EPYC).", "Together these used 19 vCPU-minutes."]}}